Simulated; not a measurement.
{"formula": "C32H30N4O10", "space_group": "P-1", "property": "Bader charges", "method": {"name": "r²SCAN+rVV10, with Bader's analysis of the density", "program": "our DFT code", "known_error": "In our tests on over 100 crystals, our DFT code's and VASP's mean charges of an element differed by 0.01 e in the median, and by about 0.3 e at most, in perchlorates, where our DFT code's match a calculation with all the electrons."}, "notes": ["Sites are numbered by element in the order of the structure's list, and are given only where an element's atoms differ by 0.05 e or more.", "A Bader charge is not an oxidation state: in a salt it's usually smaller, and in an alloy it also counts how the atoms share the space.", "Our own script averages the atoms' charges, and gives any maximum of the density on a bond between two like atoms of a non-metal or metalloid to those atoms.", "The remaining notes are on the crystal's structure and ground state.", "In a crystal of molecules, the gap in r²SCAN+rVV10 was typically 35 to 45% narrower than by G₀W₀ in our tests."], "structure": {"cell": {"a": 7.692, "b": 9.747, "c": 10.537, "alpha": 82.74, "beta": 67.11, "gamma": 73.21}, "sites": [["C", "2i", -0.0001, 0.3167, 0.412], ["C", "2i", 0.0502, 0.7532, 0.3544], ["C", "2i", 0.096, 0.1189, 0.5989], ["C", "2i", 0.1017, 0.6543, 0.4476], ["C", "2i", 0.1159, 0.7135, 0.9718], ["C", "2i", 0.1595, 0.0159, 0.6912], ["C", "2i", 0.1831, 0.0962, 0.4548], ["C", "2i", 0.2414, 0.5676, 0.9902], ["C", "2i", 0.3017, 0.8939, 0.6423], ["C", "2i", 0.3265, 0.963, 0.4035], ["C", "2i", 0.386, 0.8637, 0.4988], ["C", "2i", 0.397, 0.2886, 0.6922], ["C", "2i", 0.4352, 0.5752, 0.9927], ["C", "2i", 0.4532, 0.3578, 0.141], ["C", "2i", 0.4682, 0.1857, 0.7781], ["C", "2i", 0.471, 0.2643, 0.5531], ["H", "2i", 0.029, 0.6055, 0.6658], ["H", "2i", 0.0941, 0.0374, 0.8006], ["H", "2i", 0.1099, 0.186, 0.0726], ["H", "2i", 0.1205, 0.7351, 0.2443], ["H", "2i", 0.1567, 0.5201, 0.0859], ["H", "2i", 0.2147, 0.5557, 0.4133], ["H", "2i", 0.2195, 0.9642, 0.0392], ["H", "2i", 0.266, 0.4979, 0.9084], ["H", "2i", 0.2865, 0.386, 0.7358], ["H", "2i", 0.3537, 0.816, 0.711], ["H", "2i", 0.3013, 0.0133, 0.138], ["H", "2i", 0.2917, 0.224, 0.2164], ["H", "2i", 0.4147, 0.2016, 0.8883], ["H", "2i", 0.4104, 0.6405, 0.078], ["H", "2i", 0.4224, 0.3404, 0.4814], ["O", "2i", 0.0223, 0.29, 0.0698], ["O", "2i", 0.141, 0.8245, 0.996], ["O", "2i", 0.25, 0.0449, 0.0632], ["O", "2i", 0.3791, 0.2598, 0.1232], ["O", "2i", 0.4333, 0.3968, 0.2528], ["N", "2i", 0.1372, 0.1972, 0.3644], ["N", "2i", 0.398, 0.9362, 0.2676]], "relaxed_in": "r²SCAN+rVV10", "starting_structure": "a measured one from the Crystallography Open Database"}, "values": {"mean_charges_e": {"C": 0.34, "H": 0.23, "O": -1.25, "N": -1.31}, "charges_of_unlike_sites_e": {"C1": 0.59, "C2": -0.04, "C3": -0.01, "C4": -0.03, "C5": 1.69, "C6": -0.02, "C7": 0.53, "C8": 0.0, "C9": -0.03, "C10": 0.54, "C11": -0.01, "C12": -0.03, "C13": 0.04, "C14": 1.69, "C15": 0.57, "C16": -0.04, "H1": 0.06, "H2": 0.1, "H3": 0.67, "H4": 0.07, "H5": 0.06, "H6": 0.11, "H7": 0.64, "H8": 0.06, "H9": 0.05, "H10": 0.09, "H11": 0.63, "H12": 0.63, "H13": 0.12, "H14": 0.04, "H15": 0.1}, "mean_basin_volumes_Å3": {"C": 9.3, "H": 5.2, "O": 17.3, "N": 14.4}}, "ground_state": {"method": "r²SCAN+rVV10", "program": "our DFT code", "energy_above_hull_meV_per_atom": 170, "magnetic_order": "none"}, "notes_on_the_results": {"notes": ["The remaining notes are on the crystal's structure and ground state.", "Its volume ends 7% smaller than in the measured structure from which it began. The calculation leaves out thermal and zero-point expansion."]}, "run_times": {"this_property": ["Our DFT code, r²SCAN+rVV10 single point with Bader charges (76 atoms, 75 k-points): 81 s on 16 vCPUs (Intel Xeon)."]}}